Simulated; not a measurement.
{"formula": "GdRh2Si2", "space_group": "I4/mmm", "property": "sound speeds, the Debye temperature, and rough estimates of the thermal conductivity", "method": {"name": "Christoffel's equation for sound, starting from the crystal as relaxed in PBEsol", "program": "dft", "run_in": "PBEsol", "by_quantity": ["Debye temperature, longitudinal speed of sound, transverse speed of sound: PBEsol, from the elastic constants"], "in_general": "The elastic constants, from strained cells in the ground state's own method, give the speeds and the Debye temperature. Cahill's model gives the conductivity of a glass, and Slack's formula a rough one for the crystal, with no scattering calculated and the anharmonicity guessed from Poisson's ratio. In our test on 51 measured crystals, with r²SCAN's elastic constants, Slack's was typically off by a factor of 2.6, either way. The ground state's own program gives the stresses. Our own scripts fit the elastic constants to them, and apply the published formulas."}, "values": {"longitudinal_sound_speed_of_a_polycrystal_in_km/s": 5.84, "shear_sound_speed_of_a_polycrystal_in_km/s": 3.36, "Debye_mean_of_the_sound_speeds_in_km/s": 3.72, "highest_sound_speed_in_any_direction_in_km/s": 6.21, "lowest_sound_speed_in_any_direction_in_km/s": 2.94, "acoustic_impedance_of_a_polycrystal_in_MRayl": 50.4, "Debye_temperature_from_the_elastic_constants_in_K": 438, "least_lattice_thermal_conductivity_at_300_K_by_Cahill's_model_in_W/(m_K)": 0.96, "lattice_thermal_conductivity_at_300_K_by_Slack's_formula_in_W/(m_K)": null}, "structure": {"cell": {"a": 4.023, "c": 9.967}, "sites": [["Gd", "2a", 0, 0, 0], ["Rh", "4d", 0, 0.5, 0.25], ["Si", "4e", 0, 0, 0.3774]], "relaxed_in": "PBEsol", "starting_structure": "a calculated one from the Materials Project"}, "notes_on_the_results": {"notes": ["Sound, from the elastic constants by the DFT code's PBEsol: in a polycrystal 5.84 km/s lengthwise and 3.36 in shear, from a bulk modulus of 165 GPa, a shear modulus of 97.5 GPa and a density of 8.63 g/cm³. Its acoustic impedance is 50.4 MRayl.", "The three waves' speeds in km/s are 5.64, 3.93 and 3.40 along a; 5.62, 3.40 and 3.40 along c. Over all directions they range from 2.94 to 6.21.", "Debye temperature: 438 K, from a mean speed of 3.72 km/s, which is over the single crystal's directions and weights the slowest waves most.", "Cahill's model gives 0.96 W/(m K) at 300 K for the conductivity that its lattice would have as a glass, which is roughly the least that it could have.", "In PBEsol it is a metal, whose electrons carry and scatter heat, so Slack's estimate is left out."]}, "run_times": {"this_calculation": ["PBEsol relaxation in a fixed cell for the elastic constants, 5 runs (10 atoms, 2,023 k-points, spin-polarised): from 68 s (3 steps) to 6.0 min (4 steps) on 16 vCPUs, summing to 16 min."]}}